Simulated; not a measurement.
{"step": "CH3C(C)CC(CH3)CO* → CH3C(C)CCCH3* + CO*", "face": "Ru(10-11)", "about": "Part of a network of reactions for the thermal atomic layer deposition of Ru on itself. The slab was cut from the crystal at rev-vdW-DF2's lattice (a = 2.711, c = 4.276 Å), and is 6.5 Å thick, with its lowest 50% of atoms held. In rev-vdW-DF2 its surface energy is 10% above that of the lowest face that was tried, (0001). In rev-vdW-DF2's tests of this slab with Cl, CO and an adatom, a finer k-mesh than the energies' moved an energy of adsorption by up to 0.02 eV (1.0%), a wider cell (where the site was the same) by 0.008 eV (0.4%), and more held layers by 0.09 eV (4.8%), where the percentages are of those energies' mean size.", "method": "Plane-wave PAW DFT in our DFT code. rev-vdW-DF2 made the structures and vibrations, from starts that learned potentials proposed, and r²SCAN+rVV10, optB88-vdW and RPBE are single points on those structures. optB88-vdW is close kin to rev-vdW-DF2, so their agreement shows little, and RPBE has no dispersion, so it binds large fragments too weakly. A star marks what is adsorbed. Each fragment is alone in its cell on a clean face, where a film that grows is crowded and rough. Energies are electronic, with no zero-point energy unless they say so. The slab is Ru56, with its lowest 28 atoms held, in a cell of 0.93 nm² by 25 Å, with a dipole correction. Its k-mesh is 2×2 shifted for structures and 3×3 for energies, which are extrapolated from a Gaussian smearing of 0.2 eV. Each energy had a search for lower electronic states. rev-vdW-DF2's also tested for a magnet, and the other methods have spin only where it found one. Wavenumbers are with the slab held still, so by the reduced mass the stretch of a bond to one of its atoms is too low, by up to about half where that atom is much the lighter. Reactants and products are each at their lowest found, and apart, from runs that aren't among those timed here. Atoms count as bonded within 1.22 times the sum of their covalent radii plus 0.1 Å, and hollows of different stacking aren't told apart.", "search": "The learned potential PET-MAD began 18 scans and 40 guesses with the bonds half made, and refined the lowest, which it also tried at 24 other places. Another learned potential climbed from 32 copies of the lowest tops. DFT tried 4 of the lowest paths, and a lower one may exist. Moves between sites and conformers are taken to be faster than the step. One calculator jumped between all these structures, which is the likely cause of any warning on its trajectory's energy.", "known_errors": ["Against 15 barriers of small molecules on Ru, Rh, Ir and NiAl, derived from measurements (three are those of functionals that match molecular beams, one of them RPBE), the mean absolute error was 0.41 eV (46% of the mean size) in rev-vdW-DF2, 0.50 (55%) in r²SCAN+rVV10, 0.35 (39%) in optB88-vdW and 0.16 (18%) in RPBE. On average rev-vdW-DF2 put the 7 from the gas 0.56 eV (77%) too low, the 5 splittings on the surface 0.29 eV (31%) too low and the 3 recombinations 0.28 eV (22%) too high. In rev-vdW-DF2, 29 differences between them of over 0.2 eV (0.87 on average) were 58% off, and 86% had the right sign. So rev-vdW-DF2 missed our pass mark (0.2 eV and 25%, with differences under 50% off and 85% right in sign). RPBE met it. Trends between faces are barely tested. No measured case had a halogen, a precursor or a large ligand, or was on Mo or a silicide.", "A random 162 steps were searched again on PET-MAD alone, about three times as hard and from another seed. In rev-vdW-DF2 its top was over 0.1 eV lower (about 14% of a typical barrier) in 24, and that much higher in 11. Only 10 of the lower ones were converged saddles that lead to the products, and those were at most 0.5 eV lower.", "As a test of the program alone, VASP made r²SCAN+rVV10 single points on the same structures for 1099 steps of smaller fragments without spin. Its barriers differed from our DFT code's by a mean 0.004 eV (0.6% of their mean size), and by at most 0.03."], "outcome": "The top is a saddle that was converged on DFT's forces, with a negative curvature along its mode. DFT relaxations from its two sides gave the structures before and after it. Those could stop at 0.05 eV/Å, so either may be a shelf and no true minimum.", "top_above_the_reactants_eV": {"rev-vdW-DF2": 1.06, "r²SCAN+rVV10": 1.15, "optB88-vdW": 1.04, "RPBE": 0.82, "range": "0.33 eV, 32% of their mean size (0.11 eV without RPBE)"}, "reaction_energy_eV": {"rev-vdW-DF2": -0.38, "r²SCAN+rVV10": -0.32, "optB88-vdW": -0.37, "RPBE": -0.63, "range": "0.31 eV, 73% of their mean size (0.06 eV without RPBE)", "signs": "agree"}, "rates": {"about": "By transition-state theory, at kT/h over the highest in free energy of the top and the two sides, with no tunnelling, diffusion or count of equivalent paths. Where two fragments meet, a constant is per site, and is to be multiplied by both coverages. The adsorbate's atoms vibrate harmonically on a rigid slab, with imaginary modes and those under 50 cm⁻¹ raised to that, which understates the entropy of what is loosely bound.", "°C": [200, 300, 400], "forward": {"rev-vdW-DF2_zero_point_change_to_the_top_eV": -0.07, "rev-vdW-DF2_prefactor_over_the_top_at_300_°C_per_s": "6.3e+13", "log10_rate_constant_per_s": {"rev-vdW-DF2": [3.2, 5.1, 6.5], "r²SCAN+rVV10": [2.2, 4.3, 5.8], "optB88-vdW": [3.4, 5.3, 6.7], "RPBE": [5.7, 7.2, 8.3], "range": [3.5, 2.9, 2.5], "range_without_RPBE": [1.2, 1.0, 0.9]}}, "backward": {"rev-vdW-DF2_zero_point_change_to_the_top_eV": 0.02, "rev-vdW-DF2_prefactor_over_the_top_at_300_°C_per_s": "4.1e+12", "log10_rate_constant_per_s": {"rev-vdW-DF2": [-3.0, -0.2, 1.7], "r²SCAN+rVV10": [-3.3, -0.5, 1.4], "optB88-vdW": [-2.7, 0.0, 1.9], "RPBE": [-3.1, -0.4, 1.5], "range": [0.6, 0.5, 0.5], "range_without_RPBE": [0.6, 0.5, 0.5]}}}, "in_rev-vdW-DF2": {"apart": {"CH3C(C)CC(CH3)CO*": "C to 4 Ru; C to 1 Ru (×2); C to 3 Ru; C to 2 Ru; O to 2 Ru", "CH3C(C)CCCH3*": "C to 4 Ru; C to 1 Ru; C to 2 Ru (×2)", "CO*": "C to 4 Ru"}, "along_the_path": {"before": {"eV_against_the_top_on_the_structures_mesh": -0.8, "parting_C8–C13_Å": 1.44, "bonded": "C to 4 Ru; C to 1 Ru (×2); C to 2 Ru (×2); O to 2 Ru"}, "top": {"eV_against_the_top_on_the_structures_mesh": 0.0, "parting_C8–C13_Å": 1.67, "bonded": "C to 4 Ru; C to 1 Ru (×2); C to 2 Ru (×2)"}, "after": {"eV_against_the_top_on_the_structures_mesh": -1.41, "parting_C8–C13_Å": 2.93, "bonded": "C to 4 Ru; C to 1 Ru; C to 2 Ru (×2); C to 3 Ru"}}, "at_the_top": {"bonds_to_the_slab_Å": {"C1–Ru(s)": [2.09, 2.11, 2.18, 2.21], "C2–Ru(s)": [2.26], "C7–Ru(s)": [2.07, 2.14], "C8–Ru(s)": [2.23, 2.27], "C13–Ru(s)": [1.93]}, "own_bonds_Å": {"C1–C2": 1.46, "C2–C3": 1.5, "C2–C7": 1.44, "C7–C8": 1.45, "C8–C9": 1.53, "C8–C13": 1.67, "C13–O14": 1.2}, "bader_charge_e": -1.16, "bader_charges_e": {"C1": -0.56, "C2": -0.02, "C3": 0.03, "C7": -0.28, "C8": -0.21, "C9": 0.03, "C13": 0.8, "O14": -1.1}, "work_function_eV": {"clean": 5.2, "with_it": 4.62}, "d_band_centre_of_the_bonded_atoms_when_clean_eV": -1.38, "largest_move_of_a_slab_atom_Å": 0.14, "wavenumbers_cm-1": "282i 58 94 123 134 155 157 193 231 269 298 337 365 386 425 460 483 524 597 669 760 903 954 980 992 1033 1126 1225 1338 1343 1380 1413 1419 1421 1423 1717 2910 2929 2979 2993 3017 3026", "structure_Å": "C1 0.00 0.00 0.91; C2 0.43 0.99 1.89; C3 1.14 0.74 3.18; H4 1.80 -0.13 3.08; H5 0.41 0.53 3.97; H6 1.73 1.62 3.48; C7 -0.04 2.25 1.36; C8 0.02 3.66 1.65; C9 -0.70 4.25 2.87; H10 -1.76 3.98 2.87; H11 -0.61 5.34 2.89; H12 -0.23 3.85 3.79; C13 1.59 4.19 1.74; O14 2.20 4.33 2.77; Ru(s) 1.24 -1.27 -0.24; Ru(s) 1.22 1.44 -0.18; Ru(s) -1.43 1.45 0.05; Ru(s) -1.41 -1.28 0.06; Ru(s) 1.28 4.22 -0.16; Ru(s) -1.46 4.19 0.06"}}, "run_times": ["a search for a fragment's poses with the learned potential PET-MAD (70 atoms): 896 s on 16 vCPUs (Intel Xeon).", "a search for a step's saddles with the learned potential PET-MAD (70 atoms): 1,013 s on 16 vCPUs (AMD EPYC).", "rev-vdW-DF2 search for a saddle and its ends in our DFT code, with the learned potential PET-MAD choosing the steps, 2 runs (70 atoms): 746 to 2,395 s each on 16 vCPUs (Intel Xeon).", "rev-vdW-DF2 relaxation of a slab in our DFT code (56 atoms): 27 s on 16 vCPUs (AMD EPYC).", "rev-vdW-DF2 single point on a slab in our DFT code, with a search for lower electronic states, 3 runs (56 to 70 atoms): 19 to 386 s each on 16 vCPUs (AMD EPYC).", "r²SCAN+rVV10 single point on a slab in our DFT code, with a search for lower electronic states, 2 runs (56 to 70 atoms): 107 to 214 s each on 16 vCPUs (AMD EPYC).", "optB88-vdW single point on a slab in our DFT code, with a search for lower electronic states, 2 runs (56 to 70 atoms): 53 to 68 s each on 16 vCPUs (Intel Xeon).", "RPBE single point on a slab in our DFT code, with a search for lower electronic states, 2 runs (56 to 70 atoms): 29 to 33 s each on 16 vCPUs (AMD EPYC).", "searches for saddles and their ends with a learned potential, and not DFT (70 atoms): 22 s on one shared H100.", "rev-vdW-DF2 force constants of an adsorbate by finite differences in our DFT code, 3 runs (70 atoms): 351 to 722 s each on 16 vCPUs (AMD EPYC, Intel Xeon)."]}